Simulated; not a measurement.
{"formula": "EuSc2Te4", "space_group": "P2/m", "property": "plasma frequency and Fermi velocity", "method": {"name": "r²SCAN+rVV10", "program": "The DFT code and BoltzTraP2 26.3.1", "known_error": "In our tests on 28 metals, its plasma frequencies missed the measured ones by 13% in the median and were mostly too high, most of all in the magnets Fe and FeSn, at 1.7 and 2.6 times the measured."}, "notes": ["BoltzTraP2 interpolated the bands from 1853 irreducible k-points. The sums over the Fermi surface are at 300 K, without spin–orbit coupling. The plasma frequency is Drude's, unscreened. All electrons are taken to have one mean free path λ, which isn't calculated. Correlations that make electrons heavier are left out.", "These are the figures of the magnetic order that is given, and can change much with that order.", "The remaining notes are on the crystal's structure and ground state.", "r²SCAN can make the volume of a compound of divalent Eu 5% too small."], "caution": "Some of these results are doubtful; see the notes after them.", "values": {"plasma_frequency_eV": 0.56, "rms_fermi_velocity_1e5_m_per_s": 1.77, "resistivity_times_mean_free_path_1e-16_ohm_m2": 370, "lowest_plasma_frequency_eV": 0.32, "highest_plasma_frequency_eV": 0.66, "resistivity_times_mean_free_path_along_best_axis_1e-16_ohm_m2": 287, "resistivity_times_mean_free_path_along_worst_axis_1e-16_ohm_m2": 656, "spin_polarisation_of_current_percent": 87}, "structure": {"cell": {"a": 7.205, "b": 4.237, "c": 7.737, "beta": 107.68}, "sites": [["Eu", "1a", 0, 0, 0], ["Sc", "1f", 0, 0.5, 0.5], ["Sc", "1g", 0.5, 0, 0.5], ["Te", "2m", 0.2452, 0, 0.7228], ["Te", "2n", 0.267, 0.5, 0.2725]], "relaxed_in": "r²SCAN+rVV10", "starting_structure": "a calculated one, made by putting other elements into a structure from the Materials Project or the Crystallography Open Database and relaxing it with the learned potential PET-OMat"}, "ground_state": {"method": "r²SCAN+rVV10", "program": "dft", "energy_above_hull_meV_per_atom": 29, "magnetic_order": "ferromagnetic", "kind_of_order_is_decided_in_this_method": false}, "notes_on_the_results": {"notes": ["The plasma frequency is 0.66 eV at 2° from [101], 0.63 along b and 0.32 at 6° from [10−1], with a root mean square of 0.56.", "The resistivity times λ is 287 × 10⁻¹⁶ Ω m² at 11° from [101], 323 along b and 656 at 15° from [10−1], with a harmonic mean of 370.", "The mean plasma frequency is 0.54 eV for the majority spin and 0.14 eV for the minority spin, which add in squares. In these sums the two spins have 0.12 and 0.01 states per eV and atom, with root-mean-square velocities of 1.76 and 1.95 × 10⁵ m/s. With one relaxation time, the current's spin polarisation is 87%, in favour of the majority spin.", "r²SCAN+rVV10 puts europium's filled 4f states too high, so the real crystal may be a semiconductor, with no Fermi surface.", "In this method it has few carriers, whose number rests on a slight overlap of the bands, so these figures are only rough.", "The remaining notes are on the crystal's structure and ground state.", "The crystal lies 29 meV per atom above another structure of this formula, one built by analogy in space group Pnma.", "The magnetic order is undecided, since the lowest states are too close to rank with confidence.", "r²SCAN puts europium's filled 4f states too high, which often closes a gap, and then makes its magnetic order unreliable. In that functional the crystal's electrons nearly fill whole bands, so the real one may well be a semiconductor.", "Spin–orbit coupling takes the ground state's density of states at the Fermi level from 0.17 to 0.65 per eV per atom. So large a change may come from a sharp peak, and is then unreliable.", "r²SCAN+rVV10 can choose the wrong magnetic order in a metal."]}, "run_times": {"this_property": ["r²SCAN+rVV10 single point with band energies, 8 runs (7 atoms, 384 k-points, spin-polarised): from 24 s (bands at 100 k-points) to 90 s (bands at 927 k-points) on 16 vCPUs (Intel Xeon), summing to 7.2 min.", "BoltzTraP2, band interpolation and Boltzmann transport, 4 runs (7 atoms, 11 bands): from 3 s (100 irreducible k-points) to 15 s (1,853 irreducible k-points) on 4 vCPUs (Intel Xeon), summing to 25 s.", "Together these used 1.9 vCPU-hours."]}}